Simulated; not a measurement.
{"formula": "CoMnTeO6", "space_group": "P4_2nm", "property": "refractive index and optical absorption", "method": {"name": "r²SCAN+U by independent particles, moved to HSE06's gap, without excitons, local fields, phonons or spin–orbit coupling", "program": "dft", "known_error": "We have no test on magnets, and in our tests on 54 other crystals with direct gaps over 1.2 eV, it missed the refractive index measured below the gap by 3% on average."}, "notes": ["HSE06 can hold up moments and open a false gap in a compound that is really a metal, as many with one d electron or a mixed valence are.", "The onsets share the error of HSE06's gap. In our tests on 44 magnetic insulators of 3d metals, HSE06 missed the measured gap, mostly an edge of absorption, by 0.7 eV on average, and was usually too wide.", "The remaining notes are on the crystal's structure and ground state.", "In our tests on oxides, the gap in r²SCAN with a U missed measured ones by 0.5 eV on average, and was about as often too wide as too narrow.", "r²SCAN+U can choose the wrong magnetic order, or give one to a crystal that really has none."], "caution": "Some of these results are doubtful; see the notes after them.", "values": {"refractive_index_at_long_wavelengths": 2.66, "electronic_permittivity": 7.09, "refractive_index_at_589_nm": 3.33, "refractive_index_at_589_nm_by_polarisation": {"across c": 3.23, "along c": 3.58}, "birefringence_at_long_wavelengths": 0.075, "birefringence_at_589_nm": 0.346, "abbe_number": null, "onset_of_direct_absorption_at_1_per_μm_eV": 1.4, "onset_above_band_gap_eV": 0.28, "onset_of_direct_absorption_at_10_per_μm_eV": 2.06, "direct_absorption_at_589_nm_per_μm": 13, "efficiency_of_an_ideal_solar_cell_0.5_μm_thick_by_direct_absorption_percent": 24.7}, "structure": {"cell": {"a": 4.555, "c": 9.032}, "sites": [["Co", "2a", 0, 0, 0], ["Mn", "2a", 0, 0, 0.3306], ["Te", "2a", 0, 0, 0.6674], ["O", "4c", 0.2012, 0.2012, 0.8258], ["O", "4c", 0.1997, 0.1997, 0.1737], ["O", "4c", 0.1871, 0.1871, 0.4979]], "relaxed_in": "r²SCAN+U (U = 2.3 eV on Co and 1.7 eV on Mn)", "starting_structure": "a calculated one from the Alexandria database"}, "ground_state": {"method": "r²SCAN+U", "program": "dft", "energy_above_hull_meV_per_atom": 0, "magnetic_order": "ferromagnetic"}, "notes_on_the_results": {"notes": ["Every transition is moved up by 0.79 eV, which makes the least direct gap 1.39 eV, as in HSE06. The band gap in HSE06 is 1.12 eV, and without a phonon or the flip of a spin nothing is absorbed between the two.", "The transition across r²SCAN+U's least direct gap, at A, is weak: its Kane energy 2|p|²/m is 0.80 eV, as a mean over polarisations (1.2 across c and 0.00 along c). That is summed over the 2 transitions within about 0.03 eV of the lowest. The first transition at that point whose mean Kane energy is 1 eV or more lies 0.97 eV higher.", "Some polarisation reaches 1 per μm at 1.39 eV, and at 1.66 eV all of them do, a spread of 0.27 eV. By axis, it is first reached at 1.39 eV across c and 1.66 eV along c.", "Up to 8 eV, the mean ε₂, smoothed, has peaks of 9.0 at 2.4 eV, 3.9 at 3.7 eV and 5.2 at 5.1 eV.", "Light of 589 nm lies above the direct gap, so the index there is the real part of a complex one, which we haven't tested and which can change fast with the wavelength. The mean index doesn't rise from 656 nm to 486, where it is 3.02 and 2.18, so it has no Abbe number.", "Sunlight (AM1.5G) offers 43.6 mA/cm² above the band gap of 1.12 eV, of which a film 500 nm thick on a mirror, with no reflection at its front, absorbs 32.5 by direct transitions. With only the radiative loss of a perfect absorber with that gap, a film's efficiency would be 24.7%. That is as uncertain as the absorption near the edge.", "The shift exceeds the gap that it corrects, so the strength of the absorption near the edge is uncertain. Where that absorption is strong, the index is uncertain too, even at long wavelengths. In a magnet one shift for all transitions is crude, and those within an ion's own shell, which colour many such crystals, are missing. If p, d or f levels of Te form a band edge, spin–orbit coupling mixes them, which can brighten a weak or forbidden transition, though not one that parity forbids, and can shrink the spread between polarisations.", "The remaining notes are on the crystal's structure and ground state.", "The gap depends on the magnetic order: on the k-points of the final runs in r²SCAN+U, an order with opposed spins at +15.7 meV per Co or Mn atom has a gap about 0.5 eV wider than the given order's."]}, "run_times": {"this_property": ["HSE06 single point with band energies (18 atoms, 75 k-points, bands at 6 k-points, spin-polarised): 88 s on 16 vCPUs (AMD EPYC).", "r²SCAN+U single point with independent-particle optics, 2 runs (18 atoms, 256 k-points, spin-polarised): 48 s (1 k-point for the optics, 43 empty bands) and 7.3 min (66 empty bands) on 16 vCPUs (AMD EPYC).", "Together these used 2.6 vCPU-hours."]}}